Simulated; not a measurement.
{"formula": "Sr2MgAs2", "space_group": "Cmc2_1", "property": "point defect", "of": {"defect": "O on As's site", "site": ["As", "4a", 0, 0.1713, 0.7329]}, "method": {"name": "r²SCAN+rVV10 supercell at one k-point, searched from several starting structures in PBEsol, corrected for its size, and set against HSE06's band edges", "program": "VASP 6.6.1, with our DFT code for the band edges and the permittivity, and pydefect 0.10.1 for the correction", "known_error": "Twenty donors' levels were 0.15 eV from measured ones on average, but the seven deeper than 0.1 eV were 0.4 off and the worst 1.4; formation energies were 0.5 eV off for Schottky and Frenkel pairs, nearly all in halides, and a like calculation of neutral oxygen vacancies was 0.8 eV off."}, "notes": ["Charges from +1 to −3 were calculated, in a supercell of 50 atoms whose images lie 11.6 Å apart. There, at one mean-value k-point, away from Γ, VASP relaxed 22 defect structures with PBEsol, and then, with r²SCAN+rVV10, the best at each charge that the defect held. A relaxation stops, often at its first step in the second functional, once it is predicted to gain under 4 meV more in the first or 8 meV in the second, and that gain is counted. One that runs out of steps may have up to 50 meV left. The size correction (after Kumagai and Oba) uses a static permittivity of 13.5 to 14.2 by axis. Of two sites it is on the one that is lowest at a charge of +1, by 0.55 eV in PBEsol. Its other charges were started only there, and on another site its levels may differ.", "O₂ is taken as no richer than at 1000 K and 1 bar, and all else is at 0 K.", "The remaining notes are on the crystal's structure and ground state.", "The gap in r²SCAN+rVV10 is typically 20 to 30% too narrow, by our tests."], "structure": {"cell": {"a": 4.438, "b": 16.758, "c": 7.66}, "sites": [["Sr", "4a", 0, 0.0366, 0], ["Sr", "4a", 0, 0.2037, 0.3339], ["Mg", "4a", 0, 0.405, 0.1493], ["As", "4a", 0, 0.1713, 0.7329], ["As", "4a", 0, 0.44, 0.7966]], "relaxed_in": "r²SCAN+rVV10", "starting_structure": "a calculated one, made by putting other elements into a structure from the Materials Project or the Crystallography Open Database and relaxing it with the learned potential PET-OMat"}, "values": {"host_band_gap_eV": 1.85, "stable_charges": [1, 0, -1], "transition_levels": [{"charges": "+1/0", "above_valence_band_eV": 1.35, "below_conduction_band_eV": 0.5}, {"charges": "0/-1", "above_valence_band_eV": 1.76, "below_conduction_band_eV": 0.09}], "formation_energy_with_fermi_level_at_valence_band_top_eV": {"+1": 0.55, "0": 1.9, "-1": 3.66, "-2": 5.62, "-3": 8.05}, "formation_energy_with_fermi_level_in_mid_gap_eV": 1.47, "growth_for_these_energies": {"favours_the_defect": "most", "chemical_potentials_from_elements_at_0_K_eV": {"O": -6.04, "As": -2.8}, "in_equilibrium_with": ["solid Sr₃As₂ (structure by analogy)", "solid MgO from the Materials Project", "solid Sr₂Mg₁₇ from the Materials Project"]}, "unpaired_electrons": {"+1": 0, "0": 1, "-1": 0}, "capture_of_a_carrier": {"charge_before": 0, "captures": "hole", "zero_phonon_line_eV": 1.35, "relaxation_energy_eV": 0.44, "mean_phonon_energy_meV": 27, "huang_rhys_factor": 16.7, "classical_barrier_to_nonradiative_capture_eV": 0.46, "emission_peak_if_radiative_eV": 0.91, "emission_width_at_300_K_eV": 0.37}}, "ground_state": {"method": "r²SCAN+rVV10", "program": "our DFT code", "energy_above_hull_meV_per_atom": 0, "magnetic_order": "none"}, "notes_on_the_results": {"notes": ["Aligned by the mean electrostatic potential, HSE06's valence-band top lies 0.23 eV below r²SCAN+rVV10's, and its conduction-band bottom 0.07 eV above r²SCAN+rVV10's, whose gap is 1.54 eV with the supercell's settings. Unless it is said below, a deep level stays put while those edges move, so its depth changes by that edge's shift.", "At a charge of +1, it has 2 Mg at 2.05 Å and 3 Sr at 2.62 to 2.96 Å, where As had 2 Mg at 2.64 Å and 4 Sr at 3.05 to 3.15 Å (of which 2 Sr are now 4.17 to 4.20 Å away), and lies 1.1 Å off the site. At a charge of 0, with one unpaired electron and 50% of the atoms' spin on one O and three Sr, it has 2 Mg at 2.03 Å and 3 Sr at 2.60 to 2.66 Å, where As had 2 Mg at 2.64 Å and 4 Sr at 3.05 to 3.15 Å (of which 2 Sr are now 4.29 Å away), and lies 1.3 Å off the site. At a charge of −1, it has 4 Sr at 2.37 to 2.45 Å, where As had 2 Mg at 2.64 Å and 4 Sr at 3.05 to 3.15 Å (of which 1 Sr is now 5.34 Å away and 2 Mg are now 3.98 to 4.05 Å away), and lies 2.1 Å off the site.", "At a charge of 0 the defect can capture a hole from the valence-band top, which frees 1.35 eV. The atoms then move, by 3.4 amu^½ Å in mass-weighted distance, and give 0.44 eV to phonons, so the emission peaks at 0.91 eV. Of that relaxation, 0.11 eV is the correction for the cell's size, mostly for the ions' polarisation beyond it. The motion and its forces are only those within the cell. By the forces that set off that motion, the phonons' mean energy is 27 meV, and so the Huang–Rhys factor is 17. That makes the band 0.26 eV wide at half its height in the cold, and 0.37 eV at 300 K. The two states' parabolas cross 0.46 eV up, which is the classical barrier to capture without light. Any error in HSE06's gap passes into these energies. Stiff modes rule the phonons' mean energy, so the Huang–Rhys factor is a lower bound. In our tests in GaN, this method's emission peaks were 0.15 to 0.9 eV too low.", "The level (0/−1) lies so near the conduction-band bottom that the charge −1 may not be stable. At a charge of −1 it has moved so far that it is really an interstitial beside a vacancy. Only the nearest neighbours are listed, so longer bonds may be left out."]}, "run_times": {"this_property": ["Our DFT code, r²SCAN single point, 2 runs (10 atoms): 8 s (45 k-points) and 20 s (160 k-points) on 4 vCPUs (AMD EPYC).", "Our DFT code, r²SCAN single point with band energies, 3 runs (10 atoms): from 11 s (45 k-points, bands at 9 k-points) to 27 s (45 k-points, bands at 62 k-points) on 4 vCPUs (AMD EPYC), summing to 53 s.", "Our DFT code, HSE06 single point with band energies (10 atoms, 45 k-points, bands at 3 k-points): 84 s on 16 vCPUs (AMD EPYC).", "Our DFT code, r²SCAN DFPT Γ-point phonons, permittivity and Born charges with their ground state (10 atoms, 48 k-points, 324-point k-mesh for the density and further k-points of its own for the field's response): 1.7 min on 16 vCPUs (AMD EPYC).", "pydefect, finite-size charge corrections, 25 runs: 2 to 3 s each on 4 vCPUs (AMD EPYC), summing to 58 s.", "Its runs, timed or not, include those on the perfect crystal, and any on an element, but not those behind its hull of competing phases."]}}